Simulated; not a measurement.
{"formula": "ScNbB4", "space_group": "Immm", "property": "Bader charges", "method": {"name": "r²SCAN, with Bader's analysis of the density", "program": "our DFT code", "known_error": "In our tests on over 100 crystals, our DFT code's and VASP's mean charges of an element differed by 0.01 e in the median, and by about 0.3 e at most, in perchlorates, where our DFT code's match a calculation with all the electrons."}, "notes": ["A Bader charge is not an oxidation state: in a salt it's usually smaller, and in an alloy it also counts how the atoms share the space.", "Our own script averages the atoms' charges, and gives any maximum of the density on a bond between two like atoms of a non-metal or metalloid to those atoms.", "Electrons between the atoms, as in an electride, count as an atom's unless the density has a maximum there."], "structure": {"cell": {"a": 3.1, "b": 5.367, "c": 6.822}, "sites": [["Sc", "2a", 0, 0, 0], ["Nb", "2c", 0.5, 0.5, 0], ["B", "8l", 0, 0.3347, 0.2512]], "relaxed_in": "r²SCAN", "starting_structure": "a calculated one, made by putting other elements into a structure from the Materials Project or the Crystallography Open Database and relaxing it with the learned potential PET-OMat"}, "values": {"mean_charges_e": {"Sc": 1.55, "Nb": 1.4, "B": -0.74}, "mean_basin_volumes_Å3": {"Sc": 8.8, "Nb": 12.2, "B": 9.0}}, "ground_state": {"method": "r²SCAN", "program": "our DFT code", "energy_above_hull_meV_per_atom": 16, "magnetic_order": "none"}, "notes_on_the_results": {"notes": ["The remaining notes are on the crystal's structure and ground state.", "The crystal lies 16 meV per atom above another structure of this formula, one from our own calculations in space group P6/mmm."]}, "run_times": {"this_property": ["Our DFT code, r²SCAN single point with Bader charges (6 atoms, 1,728 k-points): 19 s on 4 vCPUs (AMD EPYC)."]}}